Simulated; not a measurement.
{"formula": "Sc3PtZn2", "space_group": "P-3m1", "property": "phonon-limited electrical resistivity", "method": {"name": "Harmonic phonons and their coupling to the electrons by linear response in PBEsol, with spin–orbit coupling, and then the Boltzmann equation, whose result our own script scales to the converged plasma energy", "program": "dft", "known_error": "In our tests on 16 heavy metals it gave 0.6 to 1.3 times the measured resistivities, and typically 0.85 times."}, "notes": ["The mesh of phonons stands for a supercell 11 Å wide. The electrons' smearing of 0.4 eV, with which the phonons were calculated, can hide a weak charge-density wave. For the sums over the Fermi surface, the phonons and their coupling were interpolated onto a much denser mesh.", "The resistivity that is given without an axis is the inverse of the conductivity's mean over directions, the mean free path is a mean too, and the plasma energy a root mean square.", "Spin fluctuations are left out, and if they are strong here they would add to the resistivity.", "In our tests on 19 superconductors, which were without spin–orbit coupling, λ in PBEsol missed the value inferred from experiment by a factor of 1.4 on average.", "It's in PBEsol since we don't run r²SCAN's linear response with spin–orbit coupling."], "caution": "Some of these results are doubtful; see the notes after them.", "values": {"resistivity_300K_microohm_cm": 55, "resistivity_by_axis_300K_microohm_cm": {"a": 49, "c": 74}, "resistivity_rise_300K_percent_per_K": 0.35, "resistivity_77K_microohm_cm": 11, "resistivity_of_8nm_wire_along_best_of_three_axes_300K_microohm_cm": 64, "current_weighted_mean_free_path_300K_nm": 2.8, "drude_lifetime_300K_fs": 6.8, "electronic_thermal_conductivity_by_wiedemann_franz_300K_W_per_m_K": 13, "plasma_energy_eV": 3.6, "plasma_energy_by_axis_eV": {"a": 3.9, "c": 3.1}, "root_mean_square_fermi_speed_1e6_m_per_s": 0.34, "states_of_both_spins_at_fermi_level_per_eV_per_atom": 0.77, "electron_phonon_coupling_lambda": 0.56, "transport_electron_phonon_coupling": 0.63, "phonon_energy_below_which_half_of_the_transport_coupling_lies_meV": 8.4, "phonon_energy_below_which_half_of_the_resistivity_at_77K_lies_meV": 7.2}, "structure": {"cell": {"a": 4.673, "c": 5.73}, "sites": [["Sc", "1a", 0, 0, 0], ["Sc", "2d", "1/3", "2/3", 0.3411], ["Pt", "1b", 0, 0, 0.5], ["Zn", "2d", "1/3", "2/3", 0.8479]], "relaxed_in": "r²SCAN", "starting_structure": "a calculated one from the Alexandria database"}, "ground_state": {"method": "r²SCAN", "program": "dft", "energy_above_hull_meV_per_atom": 0, "magnetic_order": "none"}, "notes_on_the_results": {"notes": ["The values aren't for the structure given, but for the one to which it relaxes again in PBEsol without spin–orbit coupling, where its volume is 2.4% smaller.", "The density of states is averaged over much less than 0.1 eV, and a mean over that range differs from it.", "In μΩ cm, the resistivity is 1207 times the transport coupling, λ_tr, over the square of the plasma energy in eV, times 0.97 for how fully 300 K excites the phonons, and times 0.98 for the rest: the current favours the states that scatter least, and the bands change within kT of the Fermi level. The rise with temperature and the value at 77 K are by Ziman's formula, which at 77 K lay 10 to 80% above the full Boltzmann equation in our tests.", "The mean free path is so short that a real crystal's resistivity would begin to saturate, below the value given. The wire is a square one along a, the best of three directions at right angles, whose walls scatter every electron diffusely. Wires in other directions may differ: in our two tests on cubic metals, they gave up to 7% more in NiAl, and about twice as much in ReO₃.", "The mean free path isn't scaled to the converged plasma energy, and its convergence with the mesh for the Fermi surface wasn't checked. With an eighth of the points on the mesh for the Fermi surface, the resistivity comes out within 1%, and the wire's differs by under 1%. The full mesh's density of states is within 3% of the converged one. The phonons' own mesh wasn't refined. At q = (0.5, 0, 0) and q = (0.5, 0, 0.5) in the reciprocal axes of the cell that is given, where a distortion would double the primitive cell, the phonons are merely interpolated, so an instability there could be missed."]}, "run_times": {"this_property": ["PBEsol single point, 2 runs (6 atoms): 5 s (100 k-points) and 15 s (972 k-points) on 4 vCPUs (Intel Xeon Platinum 8488C).", "PBEsol relaxation (6 atoms, 448 k-points, 5 steps): 12 s on 4 vCPUs (Intel Xeon Platinum 8488C).", "PBEsol+SOC DFPT electron–phonon coupling with its ground state, Boltzmann resistivity and Eliashberg equations (6 atoms, 486 k-points, 18-point q-mesh, 9,216-point fine k- and q-mesh): 32 min on 60 vCPUs (Intel Xeon).", "Together these used 32 vCPU-hours."]}}